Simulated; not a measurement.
{"formula": "CsCu2F7", "space_group": "C2/c", "property": "band gap", "method": {"name": "HSE06, without phonons or spin–orbit coupling, but for the values that name the coupling", "program": "dft", "known_error": "In our one test on a compound with trivalent Cu, Ag or Au, the mixed-valent AgO, HSE06's gap was a few tenths of an eV narrower than the measured one, though it often overstates other metals' gaps between d levels."}, "notes": ["If this gap lies between the filled and the empty d levels of Cu, HSE06 may overstate it, since in pyrite it sets such levels over 1 eV farther apart than GW does (Zhang and Jiang, 2021, Front. Chem. 9, 747972).", "HSE06's band edges were sought on its k-mesh, at points where the ground state's bands lie at or near their edges, and where its own levels pointed to a narrower gap. So a place that symmetry doesn't fix is usually taken from those bands, and is only rough.", "Coordinates of k are in the reciprocal axes of the conventional cell."], "values": {"band_gap_eV": 3.34, "gap_type": "indirect, but nearly direct", "valence_top_at": "Γ", "conduction_bottom_at": "zone-boundary point k = (0.5, 0.5, 0)", "least_direct_gap_eV": 3.37, "least_direct_gap_at": "near k = (0.32, 0, −0.05)", "band_gap_with_spin_orbit_eV": 3.33}, "structure": {"cell": {"a": 10.828, "b": 10.242, "c": 6.382, "beta": 119.38}, "sites": [["Cs", "4e", 0, 0.1935, 0.25], ["Cu", "8f", 0.1774, 0.3922, 0.8717], ["F", "4e", 0, 0.6806, 0.25], ["F", "8f", 0.1271, 0.4753, 0.4859], ["F", "8f", 0.1529, 0.0453, 0.0131], ["F", "8f", 0.2285, 0.2517, 0.7733]], "relaxed_in": "r²SCAN", "starting_structure": "a guess, made by putting other elements into another crystal's structure, and relaxing or resizing it with learned potentials"}, "ground_state": {"method": "r²SCAN", "program": "dft", "energy_above_hull_meV_per_atom": 66, "band_gap_eV": 1.17, "magnetic_order": "none"}, "notes_on_the_results": {"notes": ["The gap with spin–orbit coupling is HSE06's, less the 0.01 eV that the coupling takes from the gap in r²SCAN on this structure.", "In hindsight, the test on AgO probably shows no error of HSE06's."]}, "run_times": {"this_property": ["HSE06 single point with band energies (20 atoms, 48 k-points, bands at 5 k-points): 51 s on 16 vCPUs (Intel Xeon).", "r²SCAN+SOC single point with band energies (20 atoms, 36 k-points, with a search for the band edges over many further k-points): 31 s on 16 vCPUs (Intel Xeon).", "Together these used 22 vCPU-minutes.", "Of these, the runs added for a study of the band edges with spin–orbit coupling (methods run: r²SCAN+SOC) used 8.3 vCPU-minutes.", "A calculation may also rest on runs that weren't added for it."]}}